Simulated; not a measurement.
{"formula": "Au3Ge2", "space_group": "Cmcm", "property": "electric field gradients and quadrupole couplings", "method": {"name": "r²SCAN", "program": "dft", "known_error": "These runs use's own PAW data, which differ from the ground state's."}, "notes": ["The gradients are for atoms at rest. Vzz is the tensor's principal value of largest size. A coupling is the size of eQVzz/h, for the isotope's tabulated quadrupole moment Q (Stone, IAEA, INDC(NDS)-0833, 2021). A site's number counts its element's sites in the structure's order.", "Spin–orbit coupling is left out, which can move the gradients at and beside Au. In our tests it moved some heavy elements' by next to nothing, and Bi's in Bi₂Se₃ by over half."], "caution": "Some of these results are doubtful; see the notes after them.", "values": {"sites": {"Au1": {"Vzz_1e21_V_per_m2": 8.16, "asymmetry": 0.7, "Vzz_axis": "along a", "isotope": "197Au", "quadrupole_coupling_size_MHz": 108, "highest_NQR_line_MHz": 58.2}, "Au2": {"Vzz_1e21_V_per_m2": -10.6, "asymmetry": 0.72, "Vzz_axis": "towards a neighbouring Au", "isotope": "197Au", "quadrupole_coupling_size_MHz": 140, "highest_NQR_line_MHz": 76.0}, "Ge1": {"Vzz_1e21_V_per_m2": 3.54, "asymmetry": 0.12, "isotope": "73Ge", "quadrupole_coupling_size_MHz": 16.8, "highest_NQR_line_MHz": 2.79}, "Ge2": {"Vzz_1e21_V_per_m2": -5.82, "asymmetry": 0.37, "isotope": "73Ge", "quadrupole_coupling_size_MHz": 27.6, "highest_NQR_line_MHz": 4.54}}}, "structure": {"cell": {"a": 3.846, "b": 12.801, "c": 7.704}, "sites": [["Au", "4c", 0, 0.4633, 0.25], ["Au", "8f", 0, 0.3368, 0.5653], ["Ge", "4a", 0, 0, 0], ["Ge", "4c", 0, 0.259, 0.25]], "relaxed_in": "r²SCAN", "starting_structure": "a calculated one from the Alexandria database"}, "ground_state": {"method": "r²SCAN", "program": "dft", "energy_above_hull_meV_per_atom": 126, "magnetic_order": "none"}, "notes_on_the_results": {"notes": ["By Löwdin's projections in the DFT code, Au1's d orbitals hold 9.60 electrons, and dxy + dx²−y² − (dxz + dyz)/2 − dz² is −0.02, with z along the axis of Vzz; Au2's d orbitals hold 9.62 electrons, and dxy + dx²−y² − (dxz + dyz)/2 − dz² is +0.04, with z along the axis of Vzz. These counts move charge from anions to cations, so they compare only between sites with like neighbours, and to about 0.03 electron. A positive imbalance makes Vzz more positive, but uneven p orbitals, which aren't counted, often outweigh it.", "The gradient at Au1 and Au2 is less sure than the known error says. Those of linear gold(I) were 11 to 38% too small, and those of square-planar gold(III) up to 1.9 mm/s off, most of all where the measured one is near zero.", "At Ge1 and Ge2, a coarser mesh of k-points may change the gradient by up to a quarter, or by 0.04 × 10²¹ V/m² where it is small.", "The remaining notes are on the crystal's structure and ground state.", "Another structure of this formula, one from Alexandria in space group P-1, lies 9 meV per atom below the crystal."]}, "run_times": {"this_property": ["r²SCAN single point with electric field gradients (10 atoms, 2,058 k-points): 39 s on 16 vCPUs (Intel Xeon).", "r²SCAN single point with electric field gradients on a coarser k-mesh as a check (10 atoms, 1,120 k-points): 46 s on 4 vCPUs (Intel Xeon).", "r²SCAN single point (10 atoms, 540 k-points): 47 s on 4 vCPUs (Intel Xeon).", "Together these used 17 vCPU-minutes."]}}